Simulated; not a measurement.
{"formula": "LaSc3Al4", "space_group": "Pmma", "property": "optical response and colour of a metal", "method": {"name": "r²SCAN", "program": "dft", "known_error": "In our tests on 21 metals, its reflectance near 633 nm missed the measured one by 4 percentage points in the median, but by 19 to 28 in copper, TiN and AuAl₂, and in an earlier test by 38 in VN."}, "notes": ["The spectrum is that of independent particles, without local fields or spin–orbit coupling. The free electrons' damping isn't calculated, but taken as 0.1 eV. The transitions between bands are smeared by 0.1 eV, and their lifetimes, which would smooth peaks and dips, are left out.", "A reflectance is a flat surface's at normal incidence, and the colour is that of its mirror reflection in daylight. They and ε are means over polarisations. The film is free-standing and has that mean ε, and the sunlight is AM1.5G. The sphere is far smaller than the wavelength, and a value for a range is a mean over photon energy.", "r²SCAN misplaces the f levels of La, so the transitions from or to them are unreliable.", "The lowest plasmon is taken as the first energy at which ε₁ rises through zero with an ε₂ under 2, or under 5 if that zero is sharp. The strongest peak of energy loss can lie far higher. Over 8 eV ε₁ often grazes zero, so the plasmon can be many eV wide, and another zero could have counted. Its energy hasn't been tested against measurement."], "values": {"unscreened_plasma_energy_of_free_electrons_eV": 2.65, "least_unscreened_plasma_energy_over_polarisations_eV": 2.41, "polarisation_of_plasmon_and_onset": "along b", "lowest_plasmon_eV": 13.68, "interband_onset_eV": null, "reflectance_percent": {"450 nm": 56, "550 nm": 55, "633 nm": 57, "650 nm": 57}, "permittivity_at_633_nm": {"ε1": -0.54, "ε2": 24}, "interband_ε2": {"0.5 eV": 40, "0.75 eV": 40, "1 eV": 34, "1.25 eV": 31, "1.5 eV": 28, "2 eV": 23, "3 eV": 15, "5 eV": 6.4}, "plasmonic_quality_−ε1/ε2_at_633_nm": 0.02, "colour_CIELAB": {"L*": 79, "a*": 1, "b*": -1, "C*": 2}, "sunlight_absorbed_by_an_opaque_piece_percent": 43, "daylight_through_a_10_nm_film_percent": 21, "width_of_hyperbolic_range_eV": 0.0, "absorption_of_a_small_sphere_in_water_um2_per_um3": {"400 to 700 nm": 14, "700 to 1350 nm": 4.6}, "mean_interband_ε2_from_800_to_2500_nm": 35}, "structure": {"cell": {"a": 9.884, "b": 6.617, "c": 5.234}, "sites": [["La", "2a", 0, 0, 0], ["Sc", "2b", 0, 0.5, 0], ["Sc", "2e", 0.25, 0, 0.4095], ["Sc", "2f", 0.25, 0.5, 0.3628], ["Al", "4h", 0, 0.2828, 0.5], ["Al", "4k", 0.25, 0.2832, 0.8566]], "relaxed_in": "r²SCAN", "starting_structure": "a calculated one from the Alexandria database"}, "ground_state": {"method": "r²SCAN", "program": "dft", "energy_above_hull_meV_per_atom": 72, "magnetic_order": "none"}, "notes_on_the_results": {"notes": ["The free electrons' plasma energy is 2.65 eV (2.4 along a, 2.9 along b and 2.6 along c). The plasmon is given for light polarised along b, where the crystal conducts best. That polarisation's ε₁ first rises through zero at 0.51 eV, but with an ε₂ of 42 that is too damped to count as a plasmon. The lowest zero that is sharp, or has little loss, is the plasmon at 13.68 eV.", "Up to 8 eV, the mean ε₂ of the transitions between bands has a local peak of 9.5 at 5.6 eV. For light polarised along b, the ε₂ of the transitions between bands is already over 1 at 0.3 eV, the lowest energy that is looked at, so no onset is given. A clear window, in which it stays under 1 just above the plasmon, is looked for only where the plasmon lies under 5 eV.", "At 633 nm, by axis, ε is 0.93 + 22i along a, −1.5 + 25i along b and −1.0 + 25i along c. Depending on the polarisation, it reflects 55% along a, 58% along b and 58% along c, a contrast of 3 points.", "Between 0.5 and 5 eV, a small sphere of it in water absorbs with its most prominent peak at 4.68 eV, where its cross-section for each volume is 79 μm² per μm³ and ε is −2.2 + 5.3i for the polarisation that absorbs most. The sphere's plasmon needs ε₁ near −3.5 and a small ε₂.", "From 1.85 eV to 2.36 eV, ε₁ is negative for one polarisation and positive for another, and that is the widest of several such stretches. But to count as hyperbolic it has to be larger in size than ε₂ in both, and no such range is 0.05 eV wide. Within that stretch it comes nearest at 2.08 eV, where ε is 1.2 + 22i along a, −1.2 + 22i along b and −2.9 + 22i along c."]}, "run_times": {"this_property": ["r²SCAN single point with independent-particle optics (16 atoms, 180 k-points, 90-point k-mesh for the optics, 210 bands, k·p interpolation between the k-points): 2.6 min on 4 vCPUs (Intel Xeon)."]}}